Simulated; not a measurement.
{"formula": "Ca2PdO4", "space_group": "Pbam", "property": "point defect", "of": {"defect": "Ca vacancy"}, "method": {"name": "r²SCAN supercell at one k-point, searched from several starting structures in PBEsol, corrected for its size, and set against HSE06's band edges", "program": "VASP 6.6.1, with our DFT code for the band edges and the permittivity, and pydefect 0.10.1 for the correction", "known_error": "This sort of defect wasn't checked systematically, but donors' levels deeper than 0.1 eV were 0.4 eV from measured ones on average, and anion vacancies' 0.6 eV, and localised holes were up to 0.8 eV too deep; formation energies were 0.5 eV off for Schottky and Frenkel pairs, nearly all in halides, and a like calculation of neutral oxygen vacancies was 0.8 eV off."}, "notes": ["Charges from +2 to −2 were calculated, in a supercell of 84 atoms whose images lie 11.0 Å apart. There, at one mean-value k-point, away from Γ, VASP relaxed 39 defect structures with PBEsol, and then, with r²SCAN, the best at each charge that the defect held. A relaxation stops, often at its first step in the second functional, once it is predicted to gain under 4 meV more in the first or 8 meV in the second, and that gain is counted. One that runs out of steps may have up to 50 meV left. The size correction (after Kumagai and Oba) uses a static permittivity of 11.3 to 13.7 by axis.", "At a charge of 0 or above, the vacancy's holes can bond the anions around it in many ways. So further starting structures brought those anions together, or moved one towards the empty site. The most promising new structures, if any, were also relaxed in r²SCAN, and count where it finds them clearly lower. A still lower one isn't ruled out.", "Only the nearest neighbours are listed, so longer bonds may be left out. In such a compound of Pd, HSE06's gap may be too wide as well as too narrow, and the levels' depths err with it. The edges' error also passes into the formation energies of charged states, and of those with a shallow or localised carrier."], "caution": "Some of these results are doubtful; see the notes after them.", "values": {"host_band_gap_eV": 2.44, "stable_charges": [0, -1, -2], "transition_levels": [{"charges": "0/-1", "above_valence_band_eV": null, "below_conduction_band_eV": null}, {"charges": "-1/-2", "above_valence_band_eV": 0.97, "below_conduction_band_eV": 1.47, "kind": "hole localised at the defect"}], "formation_energy_with_fermi_level_at_valence_band_top_eV": {"+2": 4.48, "0": 3.93, "-1": 4.16, "-2": 5.13}, "formation_energy_with_fermi_level_in_mid_gap_eV": 2.69, "growth_for_these_energies": {"chemical_potentials_from_elements_at_0_K_eV": {"Ca": -5.9}, "in_equilibrium_with": ["solid Ca₄PdO₆ from the Materials Project", "solid CaPd₃O₄ from the Materials Project"]}, "unpaired_electrons": {"0": 0, "-1": 1, "-2": 0}, "capture_of_a_carrier": {"charge_before": -1, "captures": "electron", "zero_phonon_line_eV": 1.47, "relaxation_energy_eV": 0.47, "mean_phonon_energy_meV": 63, "huang_rhys_factor": 7.4, "classical_barrier_to_nonradiative_capture_eV": 0.54, "emission_peak_if_radiative_eV": 1.0, "emission_width_at_300_K_eV": 0.44}}, "structure": {"cell": {"a": 5.756, "b": 9.422, "c": 3.204}, "sites": [["Ca", "4g", 0.0825, 0.3151, 0], ["Pd", "2b", 0, 0, 0.5], ["O", "4g", 0.213, 0.0488, 0], ["O", "4h", 0.1334, 0.8029, 0.5]], "relaxed_in": "r²SCAN", "starting_structure": "a calculated one from the Open Quantum Materials Database"}, "ground_state": {"method": "r²SCAN", "program": "our DFT code", "energy_above_hull_meV_per_atom": 0, "magnetic_order": "none"}, "notes_on_the_results": {"notes": ["Aligned by the mean electrostatic potential, HSE06's valence-band top lies 0.99 eV below r²SCAN's, and its conduction-band bottom 0.42 eV above r²SCAN's, whose gap is 1.03 eV with the supercell's settings. Unless it is said below, a deep level stays put while those edges move, so its depth changes by that edge's shift.", "The level (0/−1) isn't settled, since if the localised hole comes out too deep, it comes out too near the valence band. The crossing (0/−2) doesn't depend on that, and lies 0.60 eV above the valence-band top. At the level (−1/−2) the hole is localised on and around one O (one with 3 Ca and 1 Pd neighbours). Its energy is taken from the orbital that it empties, in the distorted cell with that orbital filled, since r²SCAN would spread it out, and moves with the valence-band top from r²SCAN to HSE06. No positive state was found to be stable in the gap (though the crossing (+2/0) lies only 0.27 eV inside the valence band).", "At a charge of −2, its 7 nearest O (at first 2.29 to 2.62 Å away) move about 0.1 Å outwards. At a charge of 0, one O atom nearby moves 1.1 Å towards the site, and then has 1 O at 1.46 Å. At a charge of −1 the defect has the localised hole. 40% of its orbital is on one O, with 35% on one Pd and 7% on another O nearby. The first O's bond to Pd, of 1.98 Å, shortens by 0.07 Å, and its 3 bonds to Ca, of 2.20 to 2.26 Å, lengthen by 0.08 Å.", "At a charge of +2 it or the atoms near it can rearrange, but the best such structure that was found misses being stable by 0.54 eV where it comes nearest: one O atom nearby moves 1.3 Å towards the site, and then has 1 O at 1.46 Å, while one other O atom moves 1.1 Å towards the site, and 4 atoms have between them formed 2 O–O bonds of 1.46 Å.", "By these energies the crystal can't form from O₂ at 1000 K and 1 bar (−1.10 eV for O), so the growth that needs the least of that gas is taken, whether or not it is the best.", "At a charge of −1 the defect can capture an electron from the conduction-band bottom, which frees 1.47 eV. The atoms then move, by 1.2 amu^½ Å in mass-weighted distance, and give 0.47 eV to phonons, so the emission peaks at 1.00 eV. Of that relaxation, 0.17 eV is the correction for the cell's size, mostly for the ions' polarisation beyond it. The motion and its forces are only those within the cell. By the forces that set off that motion, the phonons' mean energy is 63 meV, and so the Huang–Rhys factor is 7.4. That makes the band 0.40 eV wide at half its height in the cold, and 0.44 eV at 300 K. The two states' parabolas cross 0.54 eV up, which is the classical barrier to capture without light. Any error in HSE06's gap passes into these energies. Stiff modes rule the phonons' mean energy, so the Huang–Rhys factor is a lower bound. The electron is taken from its band's edge, though by this method it first traps itself in this crystal, by 0.42 eV, which would lower the zero-phonon line by as much. In our tests in GaN, this method's emission peaks were 0.15 to 0.9 eV too low.", "These numbers aren't settled, and are only for information. Counted from the valence-band top, the runs put the level (0/−1) at 0.23 eV.", "With the Fermi level at the valence-band top, the formation energy is 5.56 eV at a charge of +1. By these runs that charge is never stable, and in a larger cell the defect may not keep it.", "The remaining notes are on the crystal's structure and ground state.", "In our tests on compounds of Rh, Ir, Pd, Pt or Au with oxygen or a halogen, so narrow a gap in r²SCAN was typically 45 to 65% narrower than HSE06's, which may itself be too wide."]}, "run_times": {"this_property": ["Our DFT code, r²SCAN single point (14 atoms, 60 k-points): 8 s on 4 vCPUs (AMD EPYC).", "Our DFT code, HSE06 single point with band energies (14 atoms, 135 k-points, bands at 3 k-points): 88 s on 16 vCPUs (AMD EPYC).", "Our DFT code, r²SCAN single point with band energies (14 atoms, 135 k-points, bands at 4 k-points): 10 s on 4 vCPUs (AMD EPYC).", "Our DFT code, r²SCAN DFPT Γ-point phonons, permittivity and Born charges with their ground state (14 atoms, 120 k-points, further k-points of its own for the field's response): 54 s on 16 vCPUs (AMD EPYC).", "pydefect, finite-size charge corrections, 37 runs: 2 to 3 s each on 4 vCPUs, summing to 79 s.", "Its runs, timed or not, include those on the perfect crystal, and any on an element, but not those behind its hull of competing phases."]}}